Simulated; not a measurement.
{"subject": "A step of wet etching: the Ge–H bond of GeH(GeH₃)₂–H, attacked in water by H₂O₂, as an oxidant, with 3 further water molecules", "context": "The cluster is a free molecule that stands for one site of germanium, with no lattice to hold it. The etchant is met in peroxide baths. Clusters and etchants are crossed systematically, so this needn't be a workable etch, and one step's rate isn't a film's etch rate.", "cluster_smiles": "[GeH3][GeH:1]([GeH3])[H:2]", "etchant_smiles": "[OH:3][OH:4]", "numbered_atoms": "1 is the centre, 2 leaves it, and 3 or an atom like it attacks, and parts from 4. Protons on N, O, S and halogens are free to move, so the names are of the starting forms.", "total_charge": 0, "method": {"search": "A learned potential (OrbMol-v2), with a correction for the solvent that we fitted to DFT, searched at random for the complexes, intermediates and saddles, with protons passing directly or by way of the other molecules. It kept only paths on which the named etchant breaks the named bond, though a water may bind the centre too, and which leave the cluster's other bonds whole. So an attack by another of the molecules, on another bond or on a capping group may be faster. Most of that search ran on a quicker network that we taught to copy the potential, which then refined the lowest. All structures are closed shells, so no path by way of radicals, or of the solid's own electrons and holes, was searched.", "structures_and_vibrations": "B3LYP-D4 in PySCF, in a C-PCM continuum of water with SMD's radii (but at least 2 Å for metals), then converged the lowest candidates, followed each saddle downhill to both its ends by relaxations in short steps, and gave the vibrations, by differences of its forces. Its basis is def2-SVP on H to F, and def2-TZVP on heavier atoms without the main groups' f functions, with diffuse functions on N, chalcogens and halogens. Every structure, vibration and energy here is from DFT or beyond. ", "energies": "Final energies are single points by PySCF, in the def2-TZVPD basis with density fitting, in SMD's continuum of water at 25 °C, with SMD18's radii for Br and I and at least 2 Å for each metal. Elements past Kr have def2's scalar-relativistic core potentials, and there is no other relativity, no spin–orbit coupling and no counterpoise correction. The second continuum is C-PCM, with 1.2 times the van der Waals radii (1.32 Å for H, and at least 2.4 Å for metals) and no surface tensions. The values in a vacuum are on the same structures. There most ions with two or more negative charges don't bind their last electrons, which only the basis holds in. CCSD(T) is a composite estimate of its basis limit in a vacuum, with ωB97M-V's solvation energy added: Hartree–Fock in quadruple zeta, MP2's correlation extrapolated from triple and quadruple zeta (both by PySCF), and Psi4's DLPNO-CCSD(T) less its local MP2 in triple zeta, with its normal cut-offs, but for a tight one on pairs and looser ones on triples. The bases are jun-cc-pV(n+d)Z for H, B to F and Al to Cl, cc-pwCVnZ for the d block, and aug-cc-pwCVnZ less its highest diffuse shell for the heavier p block, with core potentials from Cu on. The d block's outer cores and the heavier p block's d shells are correlated, and other cores are frozen. On 14 small reactions of ours, the local approximation was 0.014 eV (0.6% of their mean size) from canonical CCSD(T) on average, and at most 0.04 eV (3%), and bound every complex a little too weakly.", "charges_and_bond_orders": "Charges, Wiberg's bond orders (both in intrinsic atomic orbitals) and frontier levels are ωB97M-V's in SMD. Atoms are numbered by their lines in that point's own structure, and angles are in degrees.", "free_energies": "A free energy adds to each method's energy the zero-point and thermal terms of a rigid rotor and harmonic oscillator, with Grimme's free-rotor entropy for soft modes, at 1 mol/L. Each state is the lowest arrangement that was found for it, with no symmetry number or entropy of conformers, so values are for one bond. Changes of conformer and of hydrogen bonds, the moves of protons away from an intermediate's centre or within the reactants' and products' complexes, and a metal's uptake of water are all taken to be fast.", "barriers_and_rates": "The barrier is the largest rise in free energy along the path, from the separate reactants, their complex, or any intermediate that is reached before that rise's top. B3LYP-D4, with estimated thermal terms, judges which minima off the path are so reached. But where such a minimum seemed deep enough to raise the barrier, and its way in lay within about 30 kJ/mol of that top, ωB97M-V at 25 °C settles it for all methods. Every method's barrier is along the path that is lowest by ωB97M-V, which needn't be its own lowest. Rates are Eyring's, with no tunnelling or recrossing. The continuum is that of pure water at 25 °C at every temperature, which is a rough stand-in for a hot or concentrated bath, and its own entropy is counted in the energy. Bringing molecules together costs a gas's entropy here, so a barrier from the separate reactants probably grows too fast with temperature, by roughly 15 kJ/mol in 100 K, and these rates give no reliable activation energy."}, "known_errors": "These calculations missed their check against measurements, in every method. On 31 measured rates of molecules in water, ωB97M-V's barriers are 13 kJ/mol (17%) off on average, which is over a hundredfold in rate. It orders 49 of 53 clearly different pairs of molecules' rates rightly, but its differences are about as far off as the measured ones are large. Against 19 etch rates of Si, Ge and their compounds, each taken as one site's barrier, it's 27 kJ/mol (30%) off, and orders only 16 of 21 clear pairs rightly, so it doesn't predict selectivities. Its 22 activation energies are 30 kJ/mol (51%) too low on average. No molecule tested an oxidation, fluoride's attack on Si, or any bond of Si or Ge but Si–O, and nothing tested HfO₂, ZrO₂, a low-k film or any III–V compound but AlN. For bonds of Ge, ωB97M-V rightly makes SiGe slower than Si in TMAH, but with a barrier 40 kJ/mol (46%) too high. That of Ge in H₂O₂ is 57 (83%) too high, which wrongly makes it slower than Si there, though it really etches far faster. In our oxidations by peroxides, ωB97M-V is on average 14 kJ/mol (about 12% of the barrier) above CCSD(T) at 100 highest saddles whose O–O is over 1.7 Å, by up to 49, but on average level with it at 292 shorter ones. So a barrier with a long O–O is probably too high, and its choice between two mechanisms with unlike O–O lengths is unreliable. The products' complex is the lowest oxidised form that was found, which may lie further steps beyond the last saddle. In our own tests, three new searches in place of the one, with an earlier and less thorough way of following them up, moved 102 barriers by 4 kJ/mol (6%) on average, 13 of them by over 10, and by at most 26. Converging and vibrating the structures again in a triple-zeta basis on every atom moved 21 smaller cases' barriers by 1.2 kJ/mol (1.4%) on average, and by at most 4. The forces leave out the grid's response. Adding it, on a finer grid, moved 34 structures' free energies by 0.3 kJ/mol on average (0.4% of a typical barrier), and by at most 3.", "separate_reactants": {"about": "The zero of every level is the cluster alone at 1 mol/L, and the etchant together with its waters at 1 mol/L, each in the continuum.", "cluster": {"centre": "Ge2", "centre's_charge": 0.15, "centre's_neighbours": [{"atoms": "Ge2–H7", "group": "H, which leaves", "length_ang": 1.546, "bond_order": 0.97, "charge": -0.08}, {"atoms": "Ge2–Ge1", "group": "GeH₃", "length_ang": 2.437, "bond_order": 0.99, "charge": 0.28, "angle_from_the_leaving_atom": 110}, {"atoms": "Ge2–Ge3", "group": "GeH₃", "length_ang": 2.437, "bond_order": 0.99, "charge": 0.28, "angle_from_the_leaving_atom": 110}, {"atoms": "Ge2–H8", "group": "H", "length_ang": 1.546, "bond_order": 0.97, "charge": -0.08, "angle_from_the_leaving_atom": 107}], "highest_filled_eV": -9.348, "lowest_empty_eV": 1.337}, "etchant_with_its_waters": {"molecules": "H₂O₂ + 3 H₂O", "highest_filled_eV": -10.452}}, "mechanism": "oxidation in one step", "lowest_path_found": [{"point": "the reactants' complex", "molecules": "Ge₃H₈ + H₂O₂ + 3 H₂O", "free_energy_at_25_C_kJ_per_mol": {"ωB97M-V": 27.7, "PBE0-D3(BJ)": 27.5, "r²SCAN-D4": 27.9, "LC-ωPBE-D3(BJ)": 26.6, "CCSD(T)": 31.6, "ωB97M-V in C-PCM": 42.7}, "energy_without_thermal_terms_by_ωB97M-V_kJ_per_mol": -24.2, "centre": "Ge2", "centre's_charge": 0.14, "centre's_neighbours": [{"atoms": "Ge2–H4", "group": "H, which leaves", "length_ang": 1.543, "bond_order": 0.96, "charge": -0.08}, {"atoms": "Ge2–Ge1", "group": "GeH₃", "length_ang": 2.436, "bond_order": 1.0, "charge": 0.27, "angle_from_the_leaving_atom": 110}, {"atoms": "Ge2–Ge3", "group": "GeH₃", "length_ang": 2.436, "bond_order": 1.0, "charge": 0.27, "angle_from_the_leaving_atom": 110}, {"atoms": "Ge2–H13", "group": "H", "length_ang": 1.546, "bond_order": 0.97, "charge": -0.07, "angle_from_the_leaving_atom": 107}]}, {"point": "saddle 1", "what": "Between the two ends of its descents, Ge2–O6 forms, H4–O6 forms, Ge2–H4 breaks, O5–O6 breaks, H18 moves from O8 to O7, H19 moves from O6 to O9, H20 moves from O7 to O5 and H24 moves from O9 to O8.", "unstable_mode_per_cm": "868i", "that_mode_mostly_changes": ["H4–O6", "Ge2–H4"], "free_energy_at_25_C_kJ_per_mol": {"ωB97M-V": 159.6, "PBE0-D3(BJ)": 123.5, "r²SCAN-D4": 85.6, "LC-ωPBE-D3(BJ)": 181.5, "CCSD(T)": 132.1, "ωB97M-V in C-PCM": 172.5}, "energy_without_thermal_terms_by_ωB97M-V_kJ_per_mol": 116.4, "centre": "Ge2", "centre's_charge": 0.2, "centre's_neighbours": [{"atoms": "Ge2–H4", "group": "H, which leaves", "length_ang": 1.67, "bond_order": 0.61, "charge": 0.05}, {"atoms": "Ge2–Ge1", "group": "GeH₃", "length_ang": 2.439, "bond_order": 0.98, "charge": 0.29, "angle_from_the_leaving_atom": 106}, {"atoms": "Ge2–Ge3", "group": "GeH₃", "length_ang": 2.436, "bond_order": 0.98, "charge": 0.3, "angle_from_the_leaving_atom": 105}, {"atoms": "Ge2–O6", "group": "OH(O)", "length_ang": 2.954, "bond_order": 0.12, "charge": -0.47, "hydrogen_bonds_accepted": 0, "angle_from_the_leaving_atom": 9}, {"atoms": "Ge2–H13", "group": "H", "length_ang": 1.546, "bond_order": 0.96, "charge": -0.06, "angle_from_the_leaving_atom": 103}], "other_changing_bonds": [{"atoms": "H4–O6", "length_ang": 1.326, "bond_order": 0.32}, {"atoms": "O5–O6", "length_ang": 1.786, "bond_order": 0.63}], "other_imaginary_modes_counted_as_real_per_cm": ["12i"]}, {"point": "the products' complex", "molecules": "Ge₃H₈O + 4 H₂O", "free_energy_at_25_C_kJ_per_mol": {"ωB97M-V": -336.5, "PBE0-D3(BJ)": -336.5, "r²SCAN-D4": -336.5, "LC-ωPBE-D3(BJ)": -338.5, "CCSD(T)": -339.8, "ωB97M-V in C-PCM": -321.5}, "energy_without_thermal_terms_by_ωB97M-V_kJ_per_mol": -397.4, "centre": "Ge2", "centre's_charge": 0.56, "centre's_neighbours": [{"atoms": "Ge2–H4", "group": "H(O), which leaves", "length_ang": 2.956, "bond_order": 0, "charge": 0.38}, {"atoms": "Ge2–Ge1", "group": "GeH₃", "length_ang": 2.442, "bond_order": 0.97, "charge": 0.25}, {"atoms": "Ge2–Ge3", "group": "GeH₃", "length_ang": 2.441, "bond_order": 0.97, "charge": 0.26}, {"atoms": "Ge2–O6", "group": "OH", "length_ang": 1.842, "bond_order": 0.73, "charge": -0.86, "hydrogen_bonds_accepted": 0}, {"atoms": "Ge2–H13", "group": "H", "length_ang": 1.55, "bond_order": 0.93, "charge": -0.1}]}], "barrier": {"at_25_C_kJ_per_mol": {"ωB97M-V": 159.6, "PBE0-D3(BJ)": 123.5, "r²SCAN-D4": 85.6, "LC-ωPBE-D3(BJ)": 181.5, "CCSD(T)": 132.1, "ωB97M-V in C-PCM": 172.5}, "range_over_the_methods_kJ_per_mol": 95.9, "that_range_as_percent_of_ωB97M-V's_barrier": 60, "by_ωB97M-V_it_runs": "from the separate reactants to saddle 1", "its_parts_by_ωB97M-V_kJ_per_mol": {"energy_in_a_vacuum": 83.9, "the_continuum": 32.6, "zero_point_energy": -6.6, "thermal_enthalpy": 1.6, "minus_T_times_entropy": 48.1}, "the_same_rise_by_the_structures'_B3LYP-D4_kJ_per_mol": 115.0}, "rates": [{"celsius": 25, "barrier_by_ωB97M-V_kJ_per_mol": 159.6, "log10_of_the_rate_per_second_with_1_mol_per_L_of_etchant": {"ωB97M-V": -15.2, "PBE0-D3(BJ)": -8.9, "r²SCAN-D4": -2.2, "LC-ωPBE-D3(BJ)": -19.0, "CCSD(T)": -10.4, "ωB97M-V in C-PCM": -17.4}, "log10_of_the_dilute_rate_constant_from_the_separate_reactants_by_ωB97M-V_L_per_mol_s": -15.2}, {"celsius": 80, "barrier_by_ωB97M-V_kJ_per_mol": 169.2, "log10_of_the_rate_per_second_with_1_mol_per_L_of_etchant": {"ωB97M-V": -12.2, "PBE0-D3(BJ)": -6.8, "r²SCAN-D4": -1.2, "LC-ωPBE-D3(BJ)": -15.4, "CCSD(T)": -8.1, "ωB97M-V in C-PCM": -14.1}}], "net_reaction": {"about": "That bond's reaction with the neutral reagent, between separate molecules in the continuum with no explicit water, each at 1 mol/L but for water, which is pure. The path's own products may differ from these, as by taking up water. Against eight measured equilibria, ωB97M-V's net reactions are 28 kJ/mol (109%) too favourable for the four in which HF replaces a borate's OH, and 6 (47%) off on average for the rest.", "smiles": "OO + [GeH3][GeH2][GeH3] >> O + [OH][GeH]([GeH3])[GeH3]", "free_energy_at_25_C_kJ_per_mol": {"ωB97M-V": -351.1, "PBE0-D3(BJ)": -346.7, "r²SCAN-D4": -348.1, "LC-ωPBE-D3(BJ)": -351.4, "CCSD(T)": -360.8, "ωB97M-V in C-PCM": -342.4}, "energy_without_thermal_terms_by_ωB97M-V_kJ_per_mol": -367.5}, "starts_in_the_search": 8537, "doubts": ["Some of these results are doubtful; see the notes after them."], "series": ["Ge–H, with H or GeH₃ on the centre, in which what changes is the number of GeH₃ groups on the centre", "MH–H with two M′H₃ groups, in which what changes is the elements M and M′", "GeH(GeH₃)₂–H with each etchant"], "structures_ang": {"the separate cluster": ["Ge 0.078 -1.775 1.013", "Ge -0.942 0.286 0.205", "Ge 0.616 1.564 -1.163", "H 1.325 -1.458 1.865", "H -0.905 -2.591 1.881", "H 0.518 -2.656 -0.175", "H -2.202 -0.053 -0.624", "H -1.400 1.145 1.406", "H -0.028 2.865 -1.689", "H 1.074 0.728 -2.376", "H 1.867 1.945 -0.344"], "the reactants' complex": ["Ge -1.637 2.505 0.149", "Ge -1.044 0.636 1.594", "Ge -2.424 -1.308 1.092", "H 0.450 0.283 1.435", "O 3.361 0.113 0.285", "O 3.503 -1.076 -0.520", "O 1.065 -2.224 -0.011", "O 0.003 -0.442 -1.871", "O 1.755 1.569 -1.296", "H -1.688 2.060 -1.327", "H -3.035 3.038 0.532", "H -0.631 3.668 0.272", "H -1.261 1.045 3.070", "H -3.871 -1.074 1.577", "H -2.468 -1.566 -0.428", "H -1.887 -2.581 1.781", "H 2.667 -1.569 -0.323", "H 0.939 -3.184 -0.084", "H 0.290 -1.127 -1.226", "H 0.742 -1.989 0.875", "H -0.896 -0.204 -1.594", "H 2.174 1.836 -2.128", "H 2.808 0.705 -0.301", "H 1.085 0.884 -1.552"], "saddle 1": ["Ge 0.432 -0.983 2.389", "Ge 0.397 1.372 1.757", "Ge -1.783 2.448 1.917", "H 0.789 1.411 0.134", "O 0.810 0.839 -2.924", "O 0.756 1.156 -1.167", "O 1.749 -1.666 -2.632", "O -0.200 -2.702 -1.034", "O -1.470 -0.293 -0.965", "H 0.727 -1.117 3.897", "H 1.515 -1.738 1.595", "H -0.941 -1.610 2.087", "H 1.537 2.192 2.404", "H -2.823 1.561 1.206", "H -1.757 3.837 1.251", "H -2.184 2.603 3.398", "H 1.517 1.480 -3.107", "H 0.542 -2.388 -1.613", "H -0.104 0.633 -1.098", "H 1.439 -0.734 -2.800", "H 1.805 -2.080 -3.506", "H 0.214 -2.885 -0.177", "H -1.877 -0.128 -0.100", "H -1.089 -1.207 -0.911"], "the products' complex": ["Ge -0.708 -0.575 2.319", "Ge -0.220 1.509 1.143", "Ge 2.162 1.947 0.842", "H 0.217 1.102 -1.753", "O 0.903 0.796 -2.407", "O -0.934 1.444 -0.555", "O 1.417 -1.519 -1.043", "O -1.053 -2.684 -1.141", "O -2.756 -0.588 -0.768", "H -0.256 -0.433 3.787", "H 0.060 -1.748 1.682", "H -2.217 -0.894 2.297", "H -0.923 2.710 1.825", "H 2.920 0.640 0.542", "H 2.741 2.566 2.131", "H 2.390 2.930 -0.325", "H 1.618 1.447 -2.343", "H -1.137 -3.091 -2.016", "H -1.622 0.733 -0.629", "H 1.309 -0.674 -1.549", "H 1.539 -1.236 -0.124", "H -0.143 -2.290 -1.124", "H -3.136 -0.716 0.114", "H -2.170 -1.376 -0.905"]}, "notes_on_the_results": {"doubts": ["The structures' own method gives a barrier 45 kJ/mol lower, so ωB97M-V's own saddle may lie elsewhere."]}, "run_times": ["search by a learned potential (OrbMol-v2) plus a model of solvation (24 atoms): 1,090 s on 32 vCPUs (AMD EPYC).", "convergence of saddles, with the descents to their ends, by B3LYP-D4 in C-PCM water, in PySCF (24 atoms): 816 s on 8 vCPUs (AMD EPYC).", "relaxation of the lowest candidates by B3LYP-D4 in C-PCM water, in PySCF, 2 runs (24 atoms): 390 to 491 s each on 8 vCPUs (AMD EPYC, Intel Xeon).", "vibrations by B3LYP-D4 in C-PCM water, in PySCF, 4 runs (12 to 24 atoms): 214 to 1,309 s each on 16 vCPUs (AMD EPYC).", "search by a learned potential (OrbMol-v2) plus a model of solvation, 3 runs (11 to 13 atoms): 18 to 121 s each on 16 vCPUs (AMD EPYC).", "relaxation of the lowest candidates by B3LYP-D4 in C-PCM water, in PySCF, 5 runs (3 to 13 atoms): 17 to 130 s each on 4 vCPUs (AMD EPYC).", "vibrations by B3LYP-D4 in C-PCM water, in PySCF, 4 runs (3 to 13 atoms): 7 to 227 s each on 4 vCPUs (AMD EPYC, Intel Xeon).", "search by a learned potential (OrbMol-v2) plus a model of solvation, 2 runs (3 to 4 atoms): 10 to 60 s each on 4 vCPUs (AMD EPYC).", "def2-TZVPD single points in PySCF, in four functionals in SMD water, and in ωB97M-V also in C-PCM and a vacuum, 8 runs (3 to 24 atoms): 18 to 1,043 s each on 4 vCPUs (AMD EPYC, Intel Xeon)."]}